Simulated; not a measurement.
{"formula": "Ba6PtSb2", "space_group": "P-62m", "property": "magnetic moments under pressure", "method": {"name": "r²SCAN+rVV10, from cells of slightly less and more volume with the shape and atoms relaxed, at 0 K", "program": "dft", "known_error": "In our tests of r²SCAN on three strongly magnetic metals, the net moment's fall with pressure was within 12% of the measured one in two of them, but three times too small in YFe₂, and in 29 crystals whose d ln m/d ln V was 1 or more, another meta-GGA found no magnetic order in half, and typically differed by a factor of two in the rest."}, "notes": ["The values leave out spin–orbit coupling."], "caution": "Some of these results are doubtful; see the notes after them.", "structure": {"cell": {"a": 9.053, "c": 4.94}, "sites": [["Ba", "3f", 0.4171, 0, 0], ["Ba", "3g", 0.7584, 0, 0.5], ["Pt", "1a", 0, 0, 0], ["Sb", "2d", "1/3", "2/3", 0.5]], "relaxed_in": "r²SCAN+rVV10", "starting_structure": "a calculated one from the Alexandria database"}, "values": {"log_moment_slope_with_log_volume": 7.45, "hydrostatic_bulk_modulus_GPa": 26.3}, "ground_state": {"method": "r²SCAN+rVV10", "program": "dft", "energy_above_hull_meV_per_atom": 94, "magnetic_order": "ferromagnetic", "kind_of_order_is_decided_in_this_method": false}, "notes_on_the_results": {"notes": ["With 2% less and more volume (steps of 0.02 in ln V), and the shape and atoms relaxed, in the same magnetic order, the pressure changes by +0.54 and −0.51 GPa, which is a bulk modulus of 26.3 GPa. Each 1% of volume changes a by 0.34% and c by 0.32%.", "The integral of the spin density's size, which is 0.12 μB per atom, changes by −16.58% when squeezed and by +13.23% when stretched, so d ln m/d ln V is 7.45. The net moment changes by −0.158 and +0.123 μB per formula unit.", "Its elastic constants didn't settle whether the structure is mechanically stable, and these results are for it with its symmetry kept.", "The remaining notes are on the crystal's structure and ground state.", "The magnetic order is undecided, since the lowest states are too close to rank with confidence. DFT often gives a metal weak moments that the real one lacks, so this one's may not be real."]}, "run_times": {"this_property": ["r²SCAN+rVV10 relaxation in a fixed cell, 5 runs (9 atoms, 360 k-points, spin-polarised): from 22 s (1 step) to 91 s (2 steps) on 16 vCPUs, summing to 4.7 min."]}}